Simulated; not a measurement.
{"formula": "SrCu(TeO3)2", "space_group": "C2/c", "property": "band gap and magnetic moments under pressure", "method": {"name": "r²SCAN, from cells of slightly less and more volume with the shape and atoms relaxed, at 0 K", "program": "dft", "known_error": "In our tests of r²SCAN on nine mostly stiff crystals without moments, the gap's dE/d ln V was on average 1.0 eV from the measured one and its dE/dP 7 meV per GPa, though a soft crystal's error per GPa can be many times that, and those tests say nothing of a magnet's slopes."}, "notes": ["The slopes leave out spin–orbit coupling, which can change them.", "The remaining notes are on the crystal's structure and ground state.", "r²SCAN binds monovalent Cu in oxides too weakly against divalent Cu and the metal, by about 0.1 eV for each Cu atom in our test against measurement. So it makes Cu₂O unstable against CuO and Cu, though the real one is stable.", "r²SCAN can choose the wrong magnetic order, or give one to a crystal that really has none."], "caution": "Some of these results are doubtful; see the notes after them.", "values": {"gap_slope_with_pressure_meV_per_GPa": -3.5, "gap_slope_with_log_volume_eV": 0.16, "least_direct_gap_slope_with_log_volume_eV": 0.18, "log_moment_slope_with_log_volume": -0.07, "hydrostatic_bulk_modulus_GPa": 45.5}, "structure": {"cell": {"a": 8.232, "b": 5.334, "c": 15.075, "beta": 89.92}, "sites": [["Sr", "4e", 0, 0.0612, 0.25], ["Cu", "4a", 0, 0, 0], ["Te", "8f", 0.1548, 0.5017, 0.089], ["O", "8f", 0.0473, 0.1896, 0.6057], ["O", "8f", 0.0317, 0.2918, 0.4229], ["O", "8f", 0.1995, 0.4281, 0.2054]], "relaxed_in": "r²SCAN", "starting_structure": "a calculated one from the Open Quantum Materials Database"}, "ground_state": {"method": "r²SCAN", "program": "dft", "energy_above_hull_meV_per_atom": 51, "band_gap_eV": 1.78, "band_gap_with_spin_orbit_eV": 1.78, "magnetic_order": "antiferromagnetic"}, "notes_on_the_results": {"notes": ["With 2% less and more volume (steps of 0.02 in ln V), and the shape and atoms relaxed, in the same magnetic order, the pressure changes by +0.96 and −0.86 GPa, which is a bulk modulus of 45.5 GPa. Each 1% of volume changes a by 0.60%, b by 0.25% and c by 0.15%, and the angles too.", "The r²SCAN gap changes by −4 meV when squeezed and by +2 meV when stretched, so dE/d ln V is 0.16 eV and dE/dP is −3.5 meV per GPa.", "The least direct gap changes by −4 meV when squeezed and by +3 meV when stretched, so its dE/d ln V is 0.18 eV and its dE/dP is −3.9 meV per GPa.", "The integral of the spin density's size, which is 0.11 μB per atom, changes by +0.14% when squeezed and by −0.13% when stretched, so d ln m/d ln V is −0.07.", "A slope of under 1 eV in the volume is within the method's error, so even its sign is unsure.", "The remaining notes are on the crystal's structure and ground state.", "The crystal lies 51 meV per atom above another structure of this formula, in space group P4_132.", "Without a U, the gap in r²SCAN of a compound with moments on an open d shell can be several times too narrow."]}, "run_times": {"this_property": ["r²SCAN relaxation in a fixed cell, 9 runs (40 atoms, 64 k-points, spin-polarised): from 76 s (3 steps) to 3.2 min (5 steps) on 16 vCPUs (AMD EPYC), summing to 20 min.", "r²SCAN single point with band energies, 3 runs (40 atoms, 64 k-points, bands at 52 k-points, spin-polarised): 70 s to 1.7 min each on 16 vCPUs (AMD EPYC), summing to 4.1 min.", "Together these used 6.5 vCPU-hours."]}}